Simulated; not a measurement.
{"formula": "LaAsP4", "space_group": "P2_1/m", "property": "lattice thermal conductivity", "of": {"temperature_K": 600}, "method": {"name": "the phonons' Boltzmann equation with three-phonon, four-phonon and isotope scattering, and wave-like tunnelling between branches, on forces from r²SCAN", "program": "The DFT code, phono3py 4.13 and FourPhonon 1.3, with our own scripts for the force constants", "known_error": "In our test of r²SCAN near 300 K on 44 crystals that are bonded in three dimensions, it lay typically 13% above single crystals' measured values and 50% above polycrystals', and one in ten was off by a factor of 2."}, "notes": ["As and P are ordered here on sites with like surroundings, over which a real sample may mix them at random. The conductivity is the ordered model's. Scattering by disorder is left out, so the disordered alloy's may be several times lower, above all where it mixes unlike masses.", "The conductivity is a mean over directions, for the perfect lattice as it is at 0 K, whether or not that survives to this temperature.", "The force constants were fitted to the forces in 118 randomly displaced supercells, without the long-range forces of Born charges, for which the crystal's gap in r²SCAN is too narrow.", "The strongest bonds set the cubic forces' share, which says little of a loosely held atom.", "The carriers' medians are weighted by the heat that each mode carries, and that of the free path needn't be the product of the other two. These medians follow whichever modes still carry the heat, so more scattering can raise them.", "The carriers' speed along a direction is only its part that way, and the figures that name no direction are of the mean.", "Branches are counted from the lowest at each wavevector.", "The phonons' mesh has 847 wavevectors, and a listed mode's share of the heat is that of all its equivalent wavevectors together. The modes nearest Γ also stand for the longer waves that the mesh misses, so their shares, and those of the lowest frequencies, depend on the mesh.", "Tunnelling between branches is in the conductivity, and is left out of the shares of the heat and of the medians.", "An element's sites are numbered in the order in which the structure lists them.", "Wavevectors q are in the reciprocal axes of the conventional cell."], "caution": "The crystal's structure or ground state is in some doubt; see the notes after the results.", "structure": {"cell": {"a": 5.132, "b": 9.862, "c": 5.597, "beta": 102.21}, "sites": [["La", "2e", 0.0085, 0.25, 0.1488], ["As", "2e", 0.7101, 0.25, 0.5921], ["P", "4f", 0.2975, 0.0265, 0.8989], ["P", "4f", 0.3803, 0.0841, 0.5507]], "relaxed_in": "r²SCAN", "starting_structure": "a calculated one, made by putting other elements into a structure from the Materials Project or the Crystallography Open Database and relaxing it with the learned potential PET-OMat"}, "values": {"conductivity_W_per_m_K": 2.1, "conductivity_by_axis_W_per_m_K": {"a": 1.4, "b": 2.7, "c": 2.2}, "principal_conductivities_W_per_m_K": [1.1, 2.4, 2.7], "isotopically_pure_conductivity_W_per_m_K": 2.1, "conductivity_in_100_nm_grains_W_per_m_K": 1.5, "conductivity_by_axis_within_one_100_nm_grain_W_per_m_K": {"a": 1.0, "b": 2.0, "c": 1.6}, "frequency_below_which_heat_is_carried_in_100_nm_grains_cm-1": {"50%": 59, "90%": 134}, "percent_of_heat_by_the_lowest_three_branches_in_100_nm_grains": 55, "lattice_thermal_diffusivity_mm2_per_s": 1.2, "isochoric_heat_capacity_MJ_per_m3_K": 1.73, "heat_carriers": {"median_free_path_nm": 25, "median_speed_km_per_s": 2.5, "median_lifetime_ps": 8.2, "percent_of_heat_capacity_that_carries_half_the_heat": 0.69}, "heat_carriers_along_the_best_direction": {"median_speed_km_per_s": 1.9, "median_lifetime_ps": 6.5, "percent_of_heat_capacity_that_carries_half_the_heat": 0.58}, "heat_carriers_along_the_worst_direction": {"median_speed_km_per_s": 1.5, "median_lifetime_ps": 8.7, "percent_of_heat_capacity_that_carries_half_the_heat": 0.38}, "frequency_below_which_heat_is_carried_cm-1": {"50%": 46, "90%": 122}, "percent_of_heat_by_frequency_cm-1": {"0 to 40": 46, "40 to 60": 18, "60 to 80": 12, "80 to 100": 8, "100 to 120": 6, "120 to 140": 4, "140 to 160": 2, "over 160": 5}, "percent_of_heat_by_branch": {"1": 17, "2": 24, "3": 24, "4": 7, "5": 6, "6": 3, "7 to 36": 19}, "modes_that_carry_the_most_heat": [{"branch": 3, "at": "q = (0, 1/7, 0)", "equivalent_wavevectors": 2, "frequency_cm-1": 28, "speed_km_per_s": 5.6, "lifetime_ps": 36, "percent_of_heat": 3.3}, {"branch": 3, "at": "q = (0, 0, 1/11)", "equivalent_wavevectors": 2, "frequency_cm-1": 29, "speed_km_per_s": 5.2, "lifetime_ps": 31, "percent_of_heat": 2.9}, {"branch": 3, "at": "q = (0, 1/7, 1/11)", "equivalent_wavevectors": 4, "frequency_cm-1": 39, "speed_km_per_s": 5.2, "lifetime_ps": 17, "percent_of_heat": 2.7}, {"branch": 2, "at": "q = (1/11, 1/7, 0)", "equivalent_wavevectors": 4, "frequency_cm-1": 23, "speed_km_per_s": 2.9, "lifetime_ps": 47, "percent_of_heat": 2.4}, {"branch": 3, "at": "q = (1/11, 0, 0)", "equivalent_wavevectors": 2, "frequency_cm-1": 25, "speed_km_per_s": 4.7, "lifetime_ps": 28, "percent_of_heat": 2.2}, {"branch": 3, "at": "q = (1/11, 1/7, 0)", "equivalent_wavevectors": 4, "frequency_cm-1": 38, "speed_km_per_s": 5.1, "lifetime_ps": 13, "percent_of_heat": 2.0}, {"branch": 3, "at": "q = (1/11, 1/7, −1/11)", "equivalent_wavevectors": 4, "frequency_cm-1": 48, "speed_km_per_s": 5.1, "lifetime_ps": 12, "percent_of_heat": 1.7}, {"branch": 2, "at": "q = (0, 1/7, 1/11)", "equivalent_wavevectors": 4, "frequency_cm-1": 23, "speed_km_per_s": 3.0, "lifetime_ps": 33, "percent_of_heat": 1.7}], "heat_capacity_weighted_anharmonic_linewidth_percent_of_frequency": 2.7, "cubic_forces_at_classical_thermal_displacements_percent_of_harmonic": 24, "four_phonon_percent_of_heat_carrying_phonons_scattering": 10, "tunnelling_percent_of_conductivity": 7}, "ground_state": {"method": "r²SCAN", "program": "dft", "energy_above_hull_meV_per_atom": 4, "magnetic_order": "none"}, "notes_on_the_results": {"notes": ["The direction of the lowest principal value lies 19° from the normal to b and c.", "The conductivity would be 11% higher without four-phonon scattering, and unchanged in the relaxation-time approximation.", "Our own correction for the longest sound waves, which phono3py's mesh samples poorly, gives 13% of the conductivity.", "The grains' walls are taken to scatter every phonon. The conductivity in grains includes 0.14 W/(m K) of tunnelling, which was calculated again with the walls' scattering added to the modes' widths. The values by axis within one grain include tunnelling.", "Tunnelling isn't calculated again for the mean values without four-phonon scattering and with one isotope of each element, but is held at 0.14 W/(m K).", "By the fitted force constants, the lowest optical mode at Γ is 73 cm⁻¹, with 85% of its kinetic energy on La; and the lowest mode of the waves that double the cell, at q = (1/2, 0, 0), is 37 cm⁻¹, with 42% of its kinetic energy on La, 39% on P (25% on P1 and 14% on P2) and 19% on As. Under 40 cm⁻¹ the fit can be off by tens of cm⁻¹, and can hide a weak instability. A mode can be low because its atoms are heavy, so these shares needn't show which atom is held most loosely.", "A separate calculation of its harmonic spectrum, by frozen waves, found no imaginary mode at its own wavevectors.", "The remaining notes are on the crystal's structure and ground state.", "In r²SCAN, a gap as narrow as this crystal's is often half the real one, or less."]}, "run_times": {"this_property": ["Drawing of randomly displaced supercells: 2 s on 4 vCPUs (AMD EPYC).", "r²SCAN single point, 122 runs: from 13 s (48 atoms, 18 k-points) to 50 s (60 atoms, 24 k-points) on 16 vCPUs (AMD EPYC), summing to 54 min.", "phono3py and FourPhonon, phonon Boltzmann transport with three-phonon scattering and randomly sampled four-phonon processes, after a fit of force constants to given forces (12 atoms, 847 three-phonon q-points): 5.3 min on 16 vCPUs (AMD EPYC).", "Together these used 16 vCPU-hours."]}}